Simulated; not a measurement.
{"material": "amorphous SiO₂/largely crystalline HfO₂ with an oxide layer of 50% V and 50% Y, at 3.6×10¹⁴ cations/cm²", "family": "thinner and thicker dipole layers between amorphous silica and largely crystalline hafnia", "design": {"dopant": "V", "codopant": "Y", "share": 50, "cations": 4}, "added_cations_1e14_per_cm2": {"V": 1.81, "Y": 1.81}, "method": "Learned potentials made this structure. NEP89 quenched the two films, and PET-MAD relaxed them, and then, with every mass set to 25 u, melted the middle of the stack at 5000 K, held it at 3200 K for 4.5 ps, cooled it to 1400 K in 9 ps and then to 100 K, and relaxed it. r²SCAN at 500 eV (PAW, Γ point, dipole correction) then relaxed it for up to 12 steps, towards 0.12 eV/Å. Atoms tagged 0 stayed where the potentials put them, and those tagged 2 moved as one body. The undoped stacks' and crystalline oxides' values were calculated beforehand in the DFT code, with the same PAW files. A threshold shift is the vacuum step of a blank, which is the same stack with a layer of HfO₂, less this stack's. The blank's layer has as many cations as this one. What HSE06 adds to the blank is taken from a blank with eight. No cell was tested for whether bonds still join the silica to the hafnia.", "check_against_measurements": "At this dose the method failed its check. With La, Al and Y, mean shifts from the blank were 0.165 V off, where predicting no shift gives 0.166, though the three came out in the measured order. From the stack with no layer, which wasn't the check's zero, they were 0.05 V off. The measured values were interpolated or scaled from other doses, and the other elements and quantities are unchecked at this one. No measured shift was compared for V. Measured with Y alone, in other stacks: −0.14 V for 0.1 nm of its oxide, and −0.22 V for 0.7 nm (Zheng et al., IEEE Transactions on Electron Devices, 2022).", "limits": "There is no silicon channel, gate metal or fixed charge, and the layer was put at the interface by hand. The potentials have no explicit long-range electrostatics. PET-MAD's energies favour large dipoles more than r²SCAN's do, so it probably exaggerates differences between layers. The slab's free faces can set its gap. The melt's height is fixed by an assumed volume for each oxide, which the added thickness mostly repeats.", "note": "This is one small glass. Its step scatters from glass to glass by 0.6 to 1.2 V, depending on the layer, so only the mean of many is a prediction. A state's shares are as the DFT code divides it among the atoms, and another division would give other shares.", "zero_of_the_shifts": "The blank only adds HfO₂ to HfO₂, which should shift nothing, yet its vacuum step lies 0.21 ± 0.05 V from that of the stack with no layer, for an unknown cause. So the zero of these shifts is unsure by about that much, and those from the blank were mostly more negative than the measured ones. This layer's mean shift is negative from the blank and positive from the stack with no layer, so the calculation doesn't show which way it moves a threshold.", "threshold_shift_of_all_cells_V": {"mean": -0.202, "standard_error": 0.075, "cells": 128, "mean_from_the_stack_with_no_layer": 0.011}, "r2SCAN": {"vacuum_step_hafnia_less_silica_eV": -1.335, "slab_gap_eV": 3.176, "highest_filled_state_shares": {"O": 0.94, "Si": 0.0, "Hf": 0.05, "Y": 0.0, "V": 0.0}, "lowest_empty_state_shares": {"O": 0.26, "Si": 0.01, "Hf": 0.03, "Y": 0.0, "V": 0.69}, "threshold_shift_V": 0.671, "largest_force_left_eV_per_angstrom": 0.081, "dopants": {"V": {"effective_coordination_number": 3.9, "oxygen_bond_angstrom": 1.73, "share_of_its_oxygens_on_Si": 0.12, "share_of_its_oxygens_on_Hf": 0.62}, "Y": {"effective_coordination_number": 5.18, "oxygen_bond_angstrom": 2.253, "share_of_its_oxygens_on_Si": 0.45, "share_of_its_oxygens_on_Hf": 0.55}}, "Si_O_Si_bridges": 44, "oxygens_on_one_Si": 8, "O_O_bonds": 0}, "structure_from_the_learned_potentials": {"cell_angstrom": [10.5, 10.5, 28.0], "elements": "O O O O O O O O O Si O O Si Si O Si Si Si O O O O O O O Si O O O O O Si O O O O O O O O O O Si Si Si O Si O O O Si O O O Si Si O O Si Si Si O Si O Si Si O O Si O Si Si O Hf O O Hf Hf Hf O O Hf Hf O O O O Hf O O O O Hf Hf Hf Hf Hf O O O O Hf Hf O O O Hf O Hf O O O Hf Hf O O Hf O O Hf O Hf O O O Hf Hf O O O O O O Hf O O O O O O O O O O Y O O Y O V V O O O O O", "tags": "011011101101010001010010001001110010000111001101111111010001000001001111211122121221111211221111112221122222122211212222221212211111221222121111111111111111", "positions_angstrom": [[2.528, 2.356, 7.854], [2.666, 7.563, 11.051], [9.1, 9.888, 10.828], [9.384, 2.866, 5.581], [3.921, 0.579, 14.818], [10.066, 4.391, 14.77], [8.691, 8.483, 15.797], [5.701, 1.542, 8.239], [4.471, 2.062, 10.555], [2.388, 8.45, 9.702], [9.777, 0.232, 5.85], [9.713, 7.594, 10.031], [1.121, 2.605, 8.628], [9.341, 10.418, 12.327], [4.651, 5.591, 5.311], [5.046, 5.304, 8.465], [5.757, 1.38, 6.626], [9.992, 9.154, 9.738], [10.267, 6.33, 7.666], [7.98, 0.761, 12.542], [6.161, 8.542, 7.968], [0.676, 4.146, 8.471], [5.061, 7.042, 12.422], [8.3, 8.687, 6.299], [2.06, 7.514, 8.452], [2.782, 2.344, 6.235], [3.723, 3.927, 12.504], [6.246, 7.569, 5.526], [6.214, 5.723, 7.434], [2.956, 6.611, 13.623], [1.11, 9.428, 9.904], [8.977, 6.445, 10.929], [2.756, 3.814, 5.547], [6.211, 10.37, 6.152], [7.01, 2.353, 10.631], [10.495, 1.789, 7.786], [9.468, 9.701, 8.305], [2.093, 6.323, 6.142], [4.251, 1.66, 6.013], [3.787, 9.142, 9.234], [1.214, 2.23, 10.204], [5.901, 8.723, 10.57], [6.706, 8.83, 6.472], [8.045, 3.649, 6.167], [3.475, 7.57, 12.444], [2.731, 1.602, 12.343], [3.29, 5.213, 6.13], [7.338, 6.583, 10.961], [5.664, 2.094, 12.926], [4.803, 6.677, 9.314], [4.135, 2.454, 12.094], [5.572, 4.042, 9.292], [8.309, 3.226, 12.92], [9.44, 6.504, 12.481], [1.117, 7.121, 7.18], [7.259, 2.153, 12.237], [1.428, 1.684, 5.586], [7.371, 4.934, 5.339], [9.78, 4.975, 8.432], [1.22, 1.929, 11.802], [6.162, 5.963, 5.828], [6.855, 2.518, 6.191], [9.676, 9.382, 6.734], [8.59, 4.231, 7.607], [10.389, 1.69, 6.154], [5.171, 8.274, 9.203], [3.717, 4.89, 7.66], [0.492, 8.458, 6.489], [6.412, 7.696, 11.695], [9.288, 5.154, 9.976], [5.72, 2.462, 9.608], [9.728, 3.104, 13.812], [3.533, 9.142, 22.689], [7.302, 9.648, 16.819], [6.95, 6.35, 14.52], [7.011, 0.112, 15.033], [1.784, 2.741, 22.259], [1.785, 7.99, 22.256], [5.734, 1.501, 15.28], [7.036, 6.701, 22.625], [0.244, 0.729, 12.169], [3.534, 5.326, 21.158], [5.285, 7.989, 22.257], [0.033, 8.054, 18.339], [3.509, 9.116, 12.963], [6.992, 8.007, 18.083], [3.945, 4.729, 15.192], [0.038, 0.077, 21.158], [3.558, 7.924, 18.399], [9.642, 9.356, 13.507], [0.032, 3.892, 22.682], [5.283, 9.457, 20.869], [5.04, 6.369, 14.86], [5.293, 1.466, 18.566], [5.243, 6.88, 18.546], [8.484, 7.546, 13.994], [3.294, 4.279, 17.079], [5.478, 5.736, 16.874], [0.035, 6.702, 22.625], [3.536, 1.452, 22.631], [1.785, 4.206, 20.867], [8.902, 6.893, 18.509], [1.743, 7.038, 18.576], [8.787, 9.46, 20.865], [1.787, 1.479, 20.677], [8.788, 6.731, 20.671], [8.784, 2.739, 22.252], [0.035, 9.144, 22.683], [8.683, 1.582, 18.61], [7.032, 3.89, 22.678], [5.281, 1.478, 20.671], [7.036, 1.45, 22.622], [7.272, 4.297, 17.238], [0.154, 4.41, 16.826], [5.284, 6.728, 20.673], [4.516, 2.734, 17.234], [5.283, 2.74, 22.252], [8.784, 4.209, 20.864], [8.79, 1.481, 20.669], [0.034, 5.325, 21.157], [1.787, 6.728, 20.673], [7.035, 0.074, 21.156], [1.699, 5.847, 16.984], [3.535, 3.893, 22.684], [5.563, 0.31, 16.984], [7.034, 5.326, 21.157], [3.535, 0.075, 21.162], [0.002, 5.523, 18.992], [0.574, 3.199, 12.694], [0.081, 0.801, 19.114], [1.885, 9.286, 15.199], [7.069, 0.26, 19.026], [1.787, 9.454, 20.865], [8.786, 7.992, 22.253], [7.068, 5.551, 19.018], [3.534, 6.701, 22.629], [0.035, 1.451, 22.628], [5.282, 4.207, 20.862], [3.613, 5.369, 18.931], [7.035, 9.142, 22.682], [6.777, 3.14, 15.723], [9.201, 3.192, 17.521], [7.225, 8.468, 12.825], [8.838, 5.663, 16.92], [2.154, 4.557, 13.886], [1.462, 0.764, 17.024], [1.721, 3.082, 18.261], [10.337, 10.332, 15.496], [6.919, 2.789, 18.574], [1.723, 1.378, 18.523], [3.449, 9.46, 14.7], [3.391, 0.691, 19.0], [1.767, 3.604, 15.85], [9.872, 1.717, 14.593], [8.876, 0.287, 17.12], [4.553, 8.259, 15.412]]}, "structure_after_r2SCAN": {"cell_angstrom": [10.5, 10.5, 28.0], "elements": "O O O O O O O O O Si O O Si Si O Si Si Si O O O O O O O Si O O O O O Si O O O O O O O O O O Si Si Si O Si O O O Si O O O Si Si O O Si Si Si O Si O Si Si O O Si O Si Si O Hf O O Hf Hf Hf O O Hf Hf O O O O Hf O O O O Hf Hf Hf Hf Hf O O O O Hf Hf O O O Hf O Hf O O O Hf Hf O O Hf O O Hf O Hf O O O Hf Hf O O O O O O Hf O O O O O O O O O O Y O O Y O V V O O O O O", "tags": "011011101101010001010010001001110010000111001101111111010001000001001111211122121221111211221111112221122222122211212222221212211111221222121111111111111111", "positions_angstrom": [[2.528, 2.356, 7.854], [2.668, 7.626, 10.973], [9.107, 9.91, 10.819], [9.384, 2.866, 5.581], [3.835, 0.707, 14.667], [9.974, 4.551, 14.59], [8.585, 8.6, 15.782], [5.701, 1.542, 8.239], [4.431, 2.054, 10.49], [2.389, 8.517, 9.639], [9.777, 0.232, 5.85], [9.774, 7.622, 10.028], [1.121, 2.605, 8.628], [9.316, 10.465, 12.311], [4.651, 5.591, 5.311], [5.046, 5.304, 8.465], [5.757, 1.38, 6.626], [10.011, 9.184, 9.734], [10.267, 6.33, 7.666], [7.959, 0.82, 12.482], [6.161, 8.542, 7.968], [0.676, 4.146, 8.471], [5.046, 7.134, 12.382], [8.3, 8.687, 6.299], [2.06, 7.514, 8.452], [2.782, 2.344, 6.235], [3.682, 4.042, 12.287], [6.246, 7.569, 5.526], [6.214, 5.723, 7.434], [2.896, 6.756, 13.523], [1.123, 9.504, 9.85], [8.99, 6.493, 10.909], [2.756, 3.814, 5.547], [6.211, 10.37, 6.152], [6.998, 2.349, 10.568], [10.495, 1.789, 7.786], [9.468, 9.701, 8.305], [2.093, 6.323, 6.142], [4.251, 1.66, 6.013], [3.791, 9.18, 9.153], [1.2, 2.22, 10.187], [5.871, 8.781, 10.552], [6.706, 8.83, 6.472], [8.045, 3.649, 6.167], [3.459, 7.695, 12.36], [2.699, 1.705, 12.332], [3.29, 5.213, 6.13], [7.352, 6.67, 10.92], [5.618, 2.207, 12.835], [4.806, 6.688, 9.309], [4.088, 2.541, 11.992], [5.561, 4.047, 9.295], [8.261, 3.31, 12.808], [9.443, 6.564, 12.46], [1.117, 7.121, 7.18], [7.232, 2.204, 12.171], [1.428, 1.684, 5.586], [7.371, 4.934, 5.339], [9.78, 4.975, 8.432], [1.184, 1.97, 11.785], [6.162, 5.963, 5.828], [6.855, 2.518, 6.191], [9.676, 9.382, 6.734], [8.59, 4.231, 7.607], [10.389, 1.69, 6.154], [5.161, 8.287, 9.187], [3.717, 4.89, 7.66], [0.492, 8.458, 6.489], [6.425, 7.77, 11.67], [9.284, 5.186, 9.97], [5.7, 2.464, 9.58], [9.673, 3.216, 13.7], [3.459, 9.42, 22.413], [7.198, 9.9, 16.642], [6.926, 6.382, 14.426], [6.909, 0.353, 14.879], [1.71, 3.02, 21.983], [1.71, 8.269, 21.98], [5.61, 1.728, 15.12], [6.962, 6.979, 22.349], [0.241, 0.753, 12.177], [3.459, 5.605, 20.882], [5.21, 8.268, 21.981], [-0.01, 8.323, 18.036], [3.491, 9.245, 12.843], [6.871, 8.249, 17.9], [3.915, 4.836, 14.941], [-0.037, 0.355, 20.882], [3.482, 8.174, 18.14], [9.604, 9.412, 13.499], [-0.042, 4.17, 22.406], [5.209, 9.735, 20.593], [4.997, 6.482, 14.66], [5.215, 1.711, 18.313], [5.153, 7.122, 18.293], [8.48, 7.572, 14.004], [3.24, 4.498, 16.84], [5.358, 5.888, 16.675], [-0.039, 6.981, 22.349], [3.461, 1.73, 22.355], [1.71, 4.484, 20.591], [8.822, 7.191, 18.18], [1.676, 7.282, 18.298], [8.712, 9.739, 20.589], [1.712, 1.757, 20.401], [8.713, 7.01, 20.395], [8.71, 3.018, 21.976], [-0.039, 9.422, 22.407], [8.608, 1.852, 18.345], [6.957, 4.168, 22.402], [5.207, 1.756, 20.395], [6.961, 1.729, 22.346], [7.222, 4.552, 16.959], [0.104, 4.655, 16.615], [5.21, 7.007, 20.398], [4.421, 2.909, 16.932], [5.208, 3.018, 21.976], [8.709, 4.487, 20.588], [8.716, 1.759, 20.393], [-0.041, 5.604, 20.881], [1.712, 7.006, 20.398], [6.96, 0.352, 20.88], [1.67, 6.08, 16.712], [3.46, 4.171, 22.409], [5.423, 0.487, 16.799], [6.959, 5.604, 20.881], [3.46, 0.353, 20.886], [-0.066, 5.802, 18.7], [0.513, 3.274, 12.585], [0.021, 1.064, 18.834], [1.868, 9.363, 15.106], [6.995, 0.518, 18.761], [1.713, 9.733, 20.589], [8.711, 8.271, 21.977], [7.033, 5.795, 18.732], [3.46, 6.979, 22.353], [-0.04, 1.729, 22.353], [5.208, 4.485, 20.586], [3.527, 5.618, 18.682], [6.96, 9.42, 22.406], [6.7, 3.359, 15.485], [9.135, 3.469, 17.3], [7.231, 8.51, 12.822], [8.807, 5.932, 16.614], [2.106, 4.697, 13.665], [1.438, 1.032, 16.763], [1.663, 3.348, 18.038], [10.337, 10.466, 15.417], [6.832, 3.03, 18.274], [1.663, 1.639, 18.275], [3.424, 9.58, 14.588], [3.309, 0.941, 18.752], [1.706, 3.821, 15.627], [9.828, 1.852, 14.506], [8.795, 0.527, 16.899], [4.572, 8.388, 15.251]]}, "run_times": ["melt and quench of 2 cells with the learned potential PET-MAD, 64 runs (156 atoms): 1,928 to 7,287 s each on 4 vCPUs (AMD EPYC, Intel Xeon).", "r²SCAN relaxation, 128 runs (156 atoms): 80 to 894 s each on 16 vCPUs (AMD EPYC, Intel Xeon).", "HSE06 single point, 4 runs (156 atoms): 507 to 569 s each on 16 vCPUs (AMD EPYC)."]}